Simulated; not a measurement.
{"material": "amorphous Ge₀.₆Ti₀.₄O₂ on GaN", "family": "amorphous insulators on GaN and silicon carbide", "design": {"channel": "GaN", "host": "Ge", "guest": "Ti", "share": 0.4, "nitrogen": 0}, "what": "one periodic stack of amorphous Ge₀.₆Ti₀.₄O₂ and GaN(0001), with two interfaces", "formula": "Ga120Ti16Ge24H18N120O89", "method": "Quenched from the melt with the learned potential PET-MAD, and partly relaxed in r²SCAN with the channel's inner planes held. The barriers use this stack's line-up, HSE06 edges for the channel, and dielectric-dependent PBE0 edges for the vibrating glass. The channel is two mirrored halves, whose backs are capped with hydrogen and face each other across a gap.", "check_against_measurements": {"summary": "Barriers for holes were compared with 18 photoemission values from three groups, mostly of simple oxides on GaN. A change of insulator within one group's values was 0.63 eV off, against 1.03 eV for predicting no change, but among the metal oxides alone it was hardly better than predicting no change. Barriers for electrons failed the same check (1.6 eV off, no better than no change), and oxynitrides, the interface's own dipole and the other properties are unchecked.", "properties": {"barrier for holes": {"bar": "missed, with an error in a change of 0.63 eV, where 0.5 was allowed and predicting no change gives 1.03", "least_change_taken_as_resolved": "0.65 eV"}}, "failed": {"barrier for electrons": "an error in a change of 1.63 eV, against a bar of 0.50 and 1.60 for predicting no change"}}, "known_limit": "Against 12 measured cases on GaN and SiC, ten of this method's conduction edges were within about 0.8 eV, as often high as low. MgO's was about 3 eV too low, and that of an oxide of Al and Ti 1.5 eV too high. So a change in the barrier for electrons between insulators was no better than predicting none.", "caveats": ["By our own rule, a cell is partly crystallised if its cations' strongest Bragg peak is over half a perfect crystal's. Glassy ones have 0.15 to 0.4 of it, and some lie between.", "The hybrid's gaps of these glasses can miss those of real films by about 2 eV either way. Silica's is 9.9 eV against a measured 8.9 (Afanas'ev and Stesmans, 2000), and MgO's barriers on GaN are 2.3 eV for holes and 0.1 for electrons, against a measured 1.2 and 2.8 (Supardan and colleagues, 2019)."], "quench_ps": 14.4, "partly_crystallised": false, "strongest_bragg_peak_of_the_cations": 0.225, "barriers_ev": {"electrons": 0.975, "holes": 2.412}, "r2scan_gap_at_one_k_point_ev": 2.359, "largest_force_left_ev_angstrom": 0.107, "structure_from_learned_potential": {"lattice_angstrom": [[9.567, 5.524, 0.0], [-9.567, 5.524, 0.0], [0.0, 0.0, 48.675]], "sites_fractional": [["Ga", 0.0035, 0.4964, 0.5763], ["Ga", 0.1619, 0.8251, 0.578], ["Ga", 0.9984, 0.996, 0.5745], ["Ga", 0.1637, 0.3306, 0.5756], ["Ga", 0.3356, 0.6791, 0.5785], ["Ga", 0.3291, 0.1638, 0.5748], ["Ga", 0.499, 0.5012, 0.5767], ["Ga", 0.659, 0.8267, 0.5764], ["Ga", 0.4954, 0.0031, 0.5781], ["Ga", 0.6669, 0.334, 0.5761], ["Ga", 0.8277, 0.6619, 0.5745], ["Ga", 0.8299, 0.1661, 0.5754], ["N", 0.1649, 0.6646, 0.5627], ["N", 0.3261, 0.9943, 0.5638], ["N", 0.1638, 0.1643, 0.562], ["N", 0.3312, 0.5047, 0.5656], ["N", 0.5007, 0.841, 0.5628], ["N", 0.4975, 0.3305, 0.5631], ["N", 0.6629, 0.6633, 0.5618], ["N", 0.8294, 0.9959, 0.5645], ["N", 0.6643, 0.1666, 0.5627], ["N", 0.8366, 0.499, 0.563], ["N", 0.9971, 0.8297, 0.5626], ["N", 0.9978, 0.3274, 0.5618], ["Ga", 0.1667, 0.6667, 0.5234], ["Ga", 0.3325, 0.9982, 0.5237], ["Ga", 0.1665, 0.1665, 0.5225], ["Ga", 0.3333, 0.5018, 0.5242], ["Ga", 0.4997, 0.8347, 0.5234], ["Ga", 0.5002, 0.3331, 0.5232], ["Ga", 0.6661, 0.6663, 0.5226], ["Ga", 0.8322, 0.9992, 0.5235], ["Ga", 0.6658, 0.1663, 0.5232], ["Ga", 0.8343, 0.4997, 0.5231], ["Ga", 0.0004, 0.8326, 0.523], ["Ga", 0.9997, 0.3328, 0.5226], ["N", 0.0, 0.5, 0.5099], ["N", 0.1667, 0.8333, 0.5099], ["N", 0.0, 0.0, 0.5099], ["N", 0.1667, 0.3333, 0.5099], ["N", 0.3333, 0.6667, 0.5099], ["N", 0.3333, 0.1667, 0.5099], ["N", 0.5, 0.5, 0.5099], ["N", 0.6667, 0.8333, 0.5099], ["N", 0.5, 0.0, 0.5099], ["N", 0.6667, 0.3333, 0.5099], ["N", 0.8333, 0.6667, 0.5099], ["N", 0.8333, 0.1667, 0.5099], ["Ga", 0.0, 0.5, 0.4697], ["Ga", 0.1667, 0.8333, 0.4697], ["Ga", 0.0, 0.0, 0.4697], ["Ga", 0.1667, 0.3333, 0.4697], ["Ga", 0.3333, 0.6667, 0.4697], ["Ga", 0.3333, 0.1667, 0.4697], ["Ga", 0.5, 0.5, 0.4697], ["Ga", 0.6667, 0.8333, 0.4697], ["Ga", 0.5, 0.0, 0.4697], ["Ga", 0.6667, 0.3333, 0.4697], ["Ga", 0.8333, 0.6667, 0.4697], ["Ga", 0.8333, 0.1667, 0.4697], ["N", 0.1667, 0.6667, 0.4566], ["N", 0.3333, 1.0, 0.4566], ["N", 0.1667, 0.1667, 0.4566], ["N", 0.3333, 0.5, 0.4566], ["N", 0.5, 0.8333, 0.4566], ["N", 0.5, 0.3333, 0.4566], ["N", 0.6667, 0.6667, 0.4566], ["N", 0.8333, 1.0, 0.4566], ["N", 0.6667, 0.1667, 0.4566], ["N", 0.8333, 0.5, 0.4566], ["N", 0.0, 0.8333, 0.4566], ["N", 1.0, 0.3333, 0.4566], ["Ga", 0.1667, 0.6667, 0.4164], ["Ga", 0.3333, 1.0, 0.4164], ["Ga", 0.1667, 0.1667, 0.4164], ["Ga", 0.3333, 0.5, 0.4164], ["Ga", 0.5, 0.8333, 0.4164], ["Ga", 0.5, 0.3333, 0.4164], ["Ga", 0.6667, 0.6667, 0.4164], ["Ga", 0.8333, 1.0, 0.4164], ["Ga", 0.6667, 0.1667, 0.4164], ["Ga", 0.8333, 0.5, 0.4164], ["Ga", 0.0, 0.8333, 0.4164], ["Ga", 1.0, 0.3333, 0.4164], ["N", 0.0, 0.5, 0.4032], ["N", 0.1667, 0.8333, 0.4032], ["N", 0.0, 0.0, 0.4032], ["N", 0.1667, 0.3333, 0.4032], ["N", 0.3333, 0.6667, 0.4032], ["N", 0.3333, 0.1667, 0.4032], ["N", 0.5, 0.5, 0.4032], ["N", 0.6667, 0.8333, 0.4032], ["N", 0.5, 0.0, 0.4032], ["N", 0.6667, 0.3333, 0.4032], ["N", 0.8333, 0.6667, 0.4032], ["N", 0.8333, 0.1667, 0.4032], ["Ga", 0.0, 0.5, 0.363], ["Ga", 0.1667, 0.8333, 0.363], ["Ga", 0.0, 0.0, 0.363], ["Ga", 0.1667, 0.3333, 0.363], ["Ga", 0.3333, 0.6667, 0.363], ["Ga", 0.3333, 0.1667, 0.363], ["Ga", 0.5, 0.5, 0.363], ["Ga", 0.6667, 0.8333, 0.363], ["Ga", 0.5, 0.0, 0.363], ["Ga", 0.6667, 0.3333, 0.363], ["Ga", 0.8333, 0.6667, 0.363], ["Ga", 0.8333, 0.1667, 0.363], ["N", 0.1667, 0.6667, 0.3498], ["N", 0.3333, 1.0, 0.3498], ["N", 0.1667, 0.1667, 0.3498], ["N", 0.3333, 0.5, 0.3498], ["N", 0.5, 0.8333, 0.3498], ["N", 0.5, 0.3333, 0.3498], ["N", 0.6667, 0.6667, 0.3498], ["N", 0.8333, 1.0, 0.3498], ["N", 0.6667, 0.1667, 0.3498], ["N", 0.8333, 0.5, 0.3498], ["N", 0.0, 0.8333, 0.3498], ["N", 1.0, 0.3333, 0.3498], ["H", 0.3333, 1.0, 0.3289], ["H", 0.1667, 0.1667, 0.3289], ["H", 0.3333, 0.5, 0.3289], ["H", 0.5, 0.8333, 0.3289], ["H", 0.6667, 0.6667, 0.3289], ["H", 0.6667, 0.1667, 0.3289], ["H", 0.8333, 0.5, 0.3289], ["H", 0.0, 0.8333, 0.3289], ["H", 1.0, 0.3333, 0.3289], ["Ga", 0.9955, 0.4975, 0.9985], ["Ga", 0.1729, 0.8411, 0.9996], ["Ga", 0.0161, 0.0068, 0.0022], ["Ga", 0.1877, 0.3421, 0.0012], ["Ga", 0.3396, 0.6769, 0.0006], ["Ga", 0.3259, 0.1841, 0.9982], ["Ga", 0.4818, 0.4847, 0.0007], ["Ga", 0.6766, 0.834, 0.9962], ["Ga", 0.506, 0.0067, 0.0022], ["Ga", 0.6613, 0.3302, 0.0015], ["Ga", 0.8315, 0.6628, 0.9996], ["Ga", 0.8466, 0.1718, 0.9979], ["N", 0.1651, 0.6695, 0.0114], ["N", 0.3373, 0.009, 0.0124], ["N", 0.1644, 0.1731, 0.0171], ["N", 0.3367, 0.5165, 0.0153], ["N", 0.5121, 0.8407, 0.0125], ["N", 0.5008, 0.3326, 0.0153], ["N", 0.66, 0.66, 0.0109], ["N", 0.841, 0.0015, 0.0112], ["N", 0.6781, 0.1704, 0.0128], ["N", 0.8303, 0.4976, 0.0132], ["N", 0.0011, 0.8311, 0.0128], ["N", 0.0119, 0.3395, 0.0118], ["Ga", 0.1661, 0.6666, 0.0525], ["Ga", 0.3334, 0.0021, 0.0526], ["Ga", 0.1671, 0.1676, 0.0552], ["Ga", 0.3337, 0.5018, 0.0543], ["Ga", 0.5024, 0.8338, 0.0528], ["Ga", 0.4995, 0.3328, 0.054], ["Ga", 0.665, 0.6656, 0.052], ["Ga", 0.834, 0.0003, 0.0523], ["Ga", 0.669, 0.1676, 0.0532], ["Ga", 0.8329, 0.4997, 0.0532], ["Ga", 0.0003, 0.8327, 0.0532], ["Ga", 0.0022, 0.3341, 0.0523], ["N", 0.0, 0.5, 0.0665], ["N", 0.1667, 0.8333, 0.0665], ["N", 0.0, 0.0, 0.0665], ["N", 0.1667, 0.3333, 0.0665], ["N", 0.3333, 0.6667, 0.0665], ["N", 0.3333, 0.1667, 0.0665], ["N", 0.5, 0.5, 0.0665], ["N", 0.6667, 0.8333, 0.0665], ["N", 0.5, 0.0, 0.0665], ["N", 0.6667, 0.3333, 0.0665], ["N", 0.8333, 0.6667, 0.0665], ["N", 0.8333, 0.1667, 0.0665], ["Ga", 0.0, 0.5, 0.1067], ["Ga", 0.1667, 0.8333, 0.1067], ["Ga", 0.0, 0.0, 0.1067], ["Ga", 0.1667, 0.3333, 0.1067], ["Ga", 0.3333, 0.6667, 0.1067], ["Ga", 0.3333, 0.1667, 0.1067], ["Ga", 0.5, 0.5, 0.1067], ["Ga", 0.6667, 0.8333, 0.1067], ["Ga", 0.5, 0.0, 0.1067], ["Ga", 0.6667, 0.3333, 0.1067], ["Ga", 0.8333, 0.6667, 0.1067], ["Ga", 0.8333, 0.1667, 0.1067], ["N", 0.1667, 0.6667, 0.1199], ["N", 0.3333, 1.0, 0.1199], ["N", 0.1667, 0.1667, 0.1199], ["N", 0.3333, 0.5, 0.1199], ["N", 0.5, 0.8333, 0.1199], ["N", 0.5, 0.3333, 0.1199], ["N", 0.6667, 0.6667, 0.1199], ["N", 0.8333, 1.0, 0.1199], ["N", 0.6667, 0.1667, 0.1199], ["N", 0.8333, 0.5, 0.1199], ["N", 0.0, 0.8333, 0.1199], ["N", 1.0, 0.3333, 0.1199], ["Ga", 0.1667, 0.6667, 0.1601], ["Ga", 0.3333, 1.0, 0.1601], ["Ga", 0.1667, 0.1667, 0.1601], ["Ga", 0.3333, 0.5, 0.1601], ["Ga", 0.5, 0.8333, 0.1601], ["Ga", 0.5, 0.3333, 0.1601], ["Ga", 0.6667, 0.6667, 0.1601], ["Ga", 0.8333, 1.0, 0.1601], ["Ga", 0.6667, 0.1667, 0.1601], ["Ga", 0.8333, 0.5, 0.1601], ["Ga", 0.0, 0.8333, 0.1601], ["Ga", 1.0, 0.3333, 0.1601], ["N", 0.0, 0.5, 0.1732], ["N", 0.1667, 0.8333, 0.1732], ["N", 0.0, 0.0, 0.1732], ["N", 0.1667, 0.3333, 0.1732], ["N", 0.3333, 0.6667, 0.1732], ["N", 0.3333, 0.1667, 0.1732], ["N", 0.5, 0.5, 0.1732], ["N", 0.6667, 0.8333, 0.1732], ["N", 0.5, 0.0, 0.1732], ["N", 0.6667, 0.3333, 0.1732], ["N", 0.8333, 0.6667, 0.1732], ["N", 0.8333, 0.1667, 0.1732], ["Ga", 0.0, 0.5, 0.2134], ["Ga", 0.1667, 0.8333, 0.2134], ["Ga", 0.0, 0.0, 0.2134], ["Ga", 0.1667, 0.3333, 0.2134], ["Ga", 0.3333, 0.6667, 0.2134], ["Ga", 0.3333, 0.1667, 0.2134], ["Ga", 0.5, 0.5, 0.2134], ["Ga", 0.6667, 0.8333, 0.2134], ["Ga", 0.5, 0.0, 0.2134], ["Ga", 0.6667, 0.3333, 0.2134], ["Ga", 0.8333, 0.6667, 0.2134], ["Ga", 0.8333, 0.1667, 0.2134], ["N", 0.1667, 0.6667, 0.2266], ["N", 0.3333, 1.0, 0.2266], ["N", 0.1667, 0.1667, 0.2266], ["N", 0.3333, 0.5, 0.2266], ["N", 0.5, 0.8333, 0.2266], ["N", 0.5, 0.3333, 0.2266], ["N", 0.6667, 0.6667, 0.2266], ["N", 0.8333, 1.0, 0.2266], ["N", 0.6667, 0.1667, 0.2266], ["N", 0.8333, 0.5, 0.2266], ["N", 0.0, 0.8333, 0.2266], ["N", 1.0, 0.3333, 0.2266], ["H", 0.3333, 1.0, 0.2475], ["H", 0.1667, 0.1667, 0.2475], ["H", 0.3333, 0.5, 0.2475], ["H", 0.5, 0.8333, 0.2475], ["H", 0.6667, 0.6667, 0.2475], ["H", 0.6667, 0.1667, 0.2475], ["H", 0.8333, 0.5, 0.2475], ["H", 0.0, 0.8333, 0.2475], ["H", 1.0, 0.3333, 0.2475], ["O", 0.0214, 0.9199, 0.9278], ["O", 0.9664, 0.8651, 0.8642], ["O", 0.6496, 0.3709, 0.8143], ["Ti", 0.8213, 0.5202, 0.8193], ["Ti", 0.089, 0.3911, 0.849], ["Ge", 0.8843, 0.6974, 0.8806], ["Ge", 0.3746, 0.8309, 0.8872], ["O", 0.5744, 0.2674, 0.9668], ["O", 0.5068, 0.534, 0.7684], ["O", 0.7589, 0.7733, 0.7578], ["Ti", 0.5802, 0.3042, 0.7788], ["Ge", 0.887, 0.313, 0.7161], ["O", 0.699, 0.7356, 0.8488], ["Ge", 0.172, 0.0744, 0.6958], ["O", 0.5772, 0.7527, 0.6092], ["O", 0.5198, 0.1005, 0.6118], ["O", 0.9624, 0.5093, 0.7999], ["Ti", 0.719, 0.2351, 0.6354], ["Ge", 0.3221, 0.6501, 0.7366], ["O", 0.1992, 0.9429, 0.709], ["O", 0.9956, 0.0055, 0.7003], ["O", 0.4419, 0.4778, 0.8627], ["O", 0.1826, 0.6852, 0.6669], ["O", 0.3089, 0.9119, 0.8662], ["O", 0.2425, 0.5463, 0.7675], ["Ti", 0.5132, 0.6556, 0.8508], ["O", 0.4644, 0.9312, 0.9163], ["O", 0.4596, 0.6453, 0.8156], ["O", 0.1736, 0.4667, 0.8155], ["O", 0.2468, 0.2348, 0.7138], ["O", 0.8577, 0.1607, 0.6997], ["O", 0.7122, 0.2434, 0.9246], ["Ge", 0.3222, 0.7923, 0.6446], ["O", 0.6228, 0.1149, 0.6644], ["Ge", 0.4208, 0.2971, 0.7228], ["Ge", 0.9678, 0.8011, 0.6274], ["O", 0.1631, 0.0521, 0.9738], ["O", 0.355, 0.3461, 0.8111], ["O", 0.2512, 0.7067, 0.9119], ["O", 0.2342, 0.7412, 0.7309], ["O", 0.3771, 0.1945, 0.8591], ["O", 0.2858, 0.1365, 0.6128], ["Ge", 0.4031, 0.0626, 0.8455], ["Ti", 0.8352, 0.7878, 0.9389], ["O", 0.0551, 0.4726, 0.6107], ["Ge", 0.127, 0.1341, 0.6327], ["O", 0.8529, 0.6772, 0.9622], ["O", 0.4513, 0.7621, 0.6593], ["O", 0.4636, 0.7658, 0.8698], ["Ge", 0.5996, 0.7705, 0.6445], ["Ti", 0.5356, 0.1509, 0.9399], ["Ge", 0.8785, 0.3244, 0.9414], ["O", 0.6309, 0.1777, 0.7718], ["O", 0.3559, 0.9816, 0.7598], ["O", 0.9403, 0.807, 0.6621], ["O", 0.1115, 0.7975, 0.6149], ["O", 0.9378, 0.4707, 0.9624], ["O", 0.0175, 0.4755, 0.7057], ["O", 0.4464, 0.1814, 0.702], ["O", 0.732, 0.84, 0.9596], ["Ti", 0.7838, 0.669, 0.6807], ["Ti", 0.8673, 0.0263, 0.6803], ["O", 0.8246, 0.1871, 0.6132], ["O", 0.3573, 0.6928, 0.9625], ["Ge", 0.1836, 0.9856, 0.9427], ["O", 0.5091, 0.4674, 0.6128], ["O", 0.7648, 0.5182, 0.6657], ["O", 0.9997, 0.6678, 0.9008], ["Ti", 0.7598, 0.1421, 0.8401], ["O", 0.7118, 0.3798, 0.6135], ["Ge", 0.7863, 0.1743, 0.7706], ["Ti", 0.0176, 0.3373, 0.6353], ["Ti", 0.678, 0.8619, 0.7369], ["Ge", 0.0815, 0.5695, 0.9004], ["O", 0.2221, 0.1112, 0.6604], ["O", 0.7235, 0.854, 0.7027], ["O", 0.4944, 0.9943, 0.9636], ["O", 0.7676, 0.6962, 0.9049], ["O", 0.3372, 0.9543, 0.654], ["O", 0.2095, 0.8447, 0.9576], ["Ti", 0.6254, 0.4609, 0.6368], ["Ti", 0.6736, 0.5729, 0.7427], ["O", 0.9008, 0.3116, 0.8512], ["O", 0.2308, 0.7538, 0.7996], ["O", 0.8743, 0.3392, 0.6547], ["O", 0.3356, 0.783, 0.6089], ["O", 0.7169, 0.2876, 0.7145], ["O", 0.333, 0.0383, 0.8124], ["Ge", 0.2438, 0.9101, 0.7873], ["O", 0.7635, 0.0266, 0.7539], ["O", 0.3475, 0.0975, 0.9285], ["O", 0.0024, 0.4012, 0.9137], ["O", 0.5775, 0.1009, 0.8456], ["O", 0.9194, 0.3127, 0.7521], ["O", 0.0041, 0.9748, 0.614], ["O", 0.5401, 0.4711, 0.7163], ["O", 0.1611, 0.4249, 0.6598], ["Ge", 0.5828, 0.145, 0.697], ["O", 0.4271, 0.2604, 0.7576], ["O", 0.9007, 0.9452, 0.8118], ["O", 0.8322, 0.6723, 0.8031], ["O", 0.8774, 0.1897, 0.9603], ["O", 0.2978, 0.5528, 0.7075], ["O", 0.8094, 0.6516, 0.7174], ["O", 0.0012, 0.1484, 0.6538], ["Ge", 0.8496, 0.8997, 0.846], ["O", 0.1453, 0.5491, 0.8687], ["Ti", 0.3778, 0.5009, 0.7916], ["Ge", 0.1663, 0.5389, 0.6844], ["Ge", 0.399, 0.1107, 0.6359], ["O", 0.496, 0.9775, 0.713], ["O", 0.7135, 0.4564, 0.7613], ["Ge", 0.3617, 0.8313, 0.9459], ["O", 0.6243, 0.6336, 0.6582], ["O", 0.8013, 0.0203, 0.8569], ["O", 0.8129, 0.6718, 0.6124], ["O", 0.1366, 0.274, 0.6125], ["O", 0.815, 0.156, 0.8052], ["O", 0.7495, 0.9279, 0.6513], ["O", 0.4941, 0.7568, 0.7455], ["O", 0.1636, 0.2796, 0.8559], ["Ge", 0.3265, 0.9237, 0.7257], ["Ge", 0.3342, 0.3164, 0.8467], ["O", 0.8416, 0.5691, 0.8551], ["Ti", 0.899, 0.831, 0.7852], ["Ge", 0.1384, 0.5744, 0.7939], ["O", 0.5162, 0.2773, 0.6498], ["O", 0.3336, 0.3471, 0.9773], ["O", 0.0807, 0.886, 0.7781]]}, "structure_after_r2scan": {"lattice_angstrom": [[9.567, 5.524, 0.0], [-9.567, 5.524, 0.0], [0.0, 0.0, 48.675]], "sites_fractional": [["Ga", 0.0026, 0.4944, 0.5762], ["Ga", 0.1616, 0.8253, 0.5762], ["Ga", 0.9974, 0.9938, 0.5745], ["Ga", 0.1632, 0.3275, 0.5759], ["Ga", 0.3328, 0.6737, 0.5792], ["Ga", 0.3289, 0.1617, 0.5748], ["Ga", 0.4985, 0.497, 0.577], ["Ga", 0.6597, 0.826, 0.5762], ["Ga", 0.4976, 0.0033, 0.5772], ["Ga", 0.6677, 0.3329, 0.576], ["Ga", 0.8281, 0.6608, 0.5744], ["Ga", 0.8296, 0.1638, 0.5758], ["N", 0.1651, 0.6628, 0.5629], ["N", 0.328, 0.9942, 0.5634], ["N", 0.1635, 0.1618, 0.5622], ["N", 0.3311, 0.5014, 0.5658], ["N", 0.4981, 0.8371, 0.5635], ["N", 0.4977, 0.3281, 0.5632], ["N", 0.662, 0.6612, 0.5623], ["N", 0.8295, 0.9948, 0.5644], ["N", 0.6655, 0.1662, 0.5628], ["N", 0.8359, 0.4974, 0.563], ["N", 0.9964, 0.8287, 0.5622], ["N", 0.9976, 0.3253, 0.5621], ["Ga", 0.1668, 0.6661, 0.5233], ["Ga", 0.3329, 0.9987, 0.5232], ["Ga", 0.1664, 0.1664, 0.5225], ["Ga", 0.3333, 0.5013, 0.5242], ["Ga", 0.4991, 0.834, 0.5236], ["Ga", 0.5002, 0.3329, 0.5231], ["Ga", 0.6659, 0.666, 0.5228], ["Ga", 0.8323, 0.9993, 0.5234], ["Ga", 0.6663, 0.1665, 0.523], ["Ga", 0.8343, 0.4996, 0.523], ["Ga", 0.0, 0.8326, 0.5226], ["Ga", 0.9996, 0.3324, 0.5228], ["N", 0.0, 0.5, 0.5099], ["N", 0.1667, 0.8333, 0.5099], ["N", 0.0, 0.0, 0.5099], ["N", 0.1667, 0.3333, 0.5099], ["N", 0.3333, 0.6667, 0.5099], ["N", 0.3333, 0.1667, 0.5099], ["N", 0.5, 0.5, 0.5099], ["N", 0.6667, 0.8333, 0.5099], ["N", 0.5, 0.0, 0.5099], ["N", 0.6667, 0.3333, 0.5099], ["N", 0.8333, 0.6667, 0.5099], ["N", 0.8333, 0.1667, 0.5099], ["Ga", 0.0, 0.5, 0.4697], ["Ga", 0.1667, 0.8333, 0.4697], ["Ga", 0.0, 0.0, 0.4697], ["Ga", 0.1667, 0.3333, 0.4697], ["Ga", 0.3333, 0.6667, 0.4697], ["Ga", 0.3333, 0.1667, 0.4697], ["Ga", 0.5, 0.5, 0.4697], ["Ga", 0.6667, 0.8333, 0.4697], ["Ga", 0.5, 0.0, 0.4697], ["Ga", 0.6667, 0.3333, 0.4697], ["Ga", 0.8333, 0.6667, 0.4697], ["Ga", 0.8333, 0.1667, 0.4697], ["N", 0.1667, 0.6667, 0.4566], ["N", 0.3333, 1.0, 0.4566], ["N", 0.1667, 0.1667, 0.4566], ["N", 0.3333, 0.5, 0.4566], ["N", 0.5, 0.8333, 0.4566], ["N", 0.5, 0.3333, 0.4566], ["N", 0.6667, 0.6667, 0.4566], ["N", 0.8333, 1.0, 0.4566], ["N", 0.6667, 0.1667, 0.4566], ["N", 0.8333, 0.5, 0.4566], ["N", 0.0, 0.8333, 0.4566], ["N", 1.0, 0.3333, 0.4566], ["Ga", 0.1667, 0.6667, 0.4164], ["Ga", 0.3333, 1.0, 0.4164], ["Ga", 0.1667, 0.1667, 0.4164], ["Ga", 0.3333, 0.5, 0.4164], ["Ga", 0.5, 0.8333, 0.4164], ["Ga", 0.5, 0.3333, 0.4164], ["Ga", 0.6667, 0.6667, 0.4164], ["Ga", 0.8333, 1.0, 0.4164], ["Ga", 0.6667, 0.1667, 0.4164], ["Ga", 0.8333, 0.5, 0.4164], ["Ga", 0.0, 0.8333, 0.4164], ["Ga", 1.0, 0.3333, 0.4164], ["N", 0.0, 0.5, 0.4032], ["N", 0.1667, 0.8333, 0.4032], ["N", 0.0, 0.0, 0.4032], ["N", 0.1667, 0.3333, 0.4032], ["N", 0.3333, 0.6667, 0.4032], ["N", 0.3333, 0.1667, 0.4032], ["N", 0.5, 0.5, 0.4032], ["N", 0.6667, 0.8333, 0.4032], ["N", 0.5, 0.0, 0.4032], ["N", 0.6667, 0.3333, 0.4032], ["N", 0.8333, 0.6667, 0.4032], ["N", 0.8333, 0.1667, 0.4032], ["Ga", 0.0, 0.5, 0.363], ["Ga", 0.1667, 0.8333, 0.363], ["Ga", 0.0, 0.0, 0.363], ["Ga", 0.1667, 0.3333, 0.363], ["Ga", 0.3333, 0.6667, 0.363], ["Ga", 0.3333, 0.1667, 0.363], ["Ga", 0.5, 0.5, 0.363], ["Ga", 0.6667, 0.8333, 0.363], ["Ga", 0.5, 0.0, 0.363], ["Ga", 0.6667, 0.3333, 0.363], ["Ga", 0.8333, 0.6667, 0.363], ["Ga", 0.8333, 0.1667, 0.363], ["N", 0.1667, 0.6667, 0.3498], ["N", 0.3333, 1.0, 0.3498], ["N", 0.1667, 0.1667, 0.3498], ["N", 0.3333, 0.5, 0.3498], ["N", 0.5, 0.8333, 0.3498], ["N", 0.5, 0.3333, 0.3498], ["N", 0.6667, 0.6667, 0.3498], ["N", 0.8333, 1.0, 0.3498], ["N", 0.6667, 0.1667, 0.3498], ["N", 0.8333, 0.5, 0.3498], ["N", 0.0, 0.8333, 0.3498], ["N", 1.0, 0.3333, 0.3498], ["H", 0.3333, 1.0, 0.3289], ["H", 0.1667, 0.1667, 0.3289], ["H", 0.3333, 0.5, 0.3289], ["H", 0.5, 0.8333, 0.3289], ["H", 0.6667, 0.6667, 0.3289], ["H", 0.6667, 0.1667, 0.3289], ["H", 0.8333, 0.5, 0.3289], ["H", 0.0, 0.8333, 0.3289], ["H", 1.0, 0.3333, 0.3289], ["Ga", 0.9943, 0.4972, 0.9986], ["Ga", 0.1718, 0.8411, 0.0], ["Ga", 0.0158, 0.0074, 0.0024], ["Ga", 0.1872, 0.3423, 0.0012], ["Ga", 0.3392, 0.6766, 0.0011], ["Ga", 0.3254, 0.1844, 0.9982], ["Ga", 0.4816, 0.485, 0.0007], ["Ga", 0.6754, 0.8342, 0.9968], ["Ga", 0.5055, 0.0071, 0.0027], ["Ga", 0.6611, 0.3311, 0.0016], ["Ga", 0.8309, 0.6635, 0.9999], ["Ga", 0.8457, 0.1715, 0.9982], ["N", 0.1644, 0.6693, 0.0115], ["N", 0.3364, 0.0091, 0.0125], ["N", 0.1647, 0.1736, 0.0172], ["N", 0.3366, 0.516, 0.0155], ["N", 0.5116, 0.8412, 0.0128], ["N", 0.5004, 0.3327, 0.0154], ["N", 0.6597, 0.6602, 0.011], ["N", 0.8408, 0.0017, 0.0114], ["N", 0.6776, 0.1711, 0.0128], ["N", 0.8301, 0.4983, 0.0133], ["N", 0.0006, 0.8316, 0.0129], ["N", 0.0115, 0.3395, 0.0117], ["Ga", 0.1658, 0.6665, 0.0526], ["Ga", 0.3333, 0.0022, 0.0528], ["Ga", 0.1672, 0.1678, 0.0553], ["Ga", 0.3336, 0.5016, 0.0544], ["Ga", 0.5023, 0.8339, 0.053], ["Ga", 0.4994, 0.3328, 0.0542], ["Ga", 0.6648, 0.6654, 0.0521], ["Ga", 0.834, 0.0004, 0.0524], ["Ga", 0.6689, 0.1677, 0.0532], ["Ga", 0.8327, 0.4998, 0.0533], ["Ga", 0.0002, 0.8328, 0.0534], ["Ga", 0.0023, 0.3342, 0.0524], ["N", 0.0, 0.5, 0.0665], ["N", 0.1667, 0.8333, 0.0665], ["N", 0.0, 0.0, 0.0665], ["N", 0.1667, 0.3333, 0.0665], ["N", 0.3333, 0.6667, 0.0665], ["N", 0.3333, 0.1667, 0.0665], ["N", 0.5, 0.5, 0.0665], ["N", 0.6667, 0.8333, 0.0665], ["N", 0.5, 0.0, 0.0665], ["N", 0.6667, 0.3333, 0.0665], ["N", 0.8333, 0.6667, 0.0665], ["N", 0.8333, 0.1667, 0.0665], ["Ga", 0.0, 0.5, 0.1067], ["Ga", 0.1667, 0.8333, 0.1067], ["Ga", 0.0, 0.0, 0.1067], ["Ga", 0.1667, 0.3333, 0.1067], ["Ga", 0.3333, 0.6667, 0.1067], ["Ga", 0.3333, 0.1667, 0.1067], ["Ga", 0.5, 0.5, 0.1067], ["Ga", 0.6667, 0.8333, 0.1067], ["Ga", 0.5, 0.0, 0.1067], ["Ga", 0.6667, 0.3333, 0.1067], ["Ga", 0.8333, 0.6667, 0.1067], ["Ga", 0.8333, 0.1667, 0.1067], ["N", 0.1667, 0.6667, 0.1199], ["N", 0.3333, 1.0, 0.1199], ["N", 0.1667, 0.1667, 0.1199], ["N", 0.3333, 0.5, 0.1199], ["N", 0.5, 0.8333, 0.1199], ["N", 0.5, 0.3333, 0.1199], ["N", 0.6667, 0.6667, 0.1199], ["N", 0.8333, 1.0, 0.1199], ["N", 0.6667, 0.1667, 0.1199], ["N", 0.8333, 0.5, 0.1199], ["N", 0.0, 0.8333, 0.1199], ["N", 1.0, 0.3333, 0.1199], ["Ga", 0.1667, 0.6667, 0.1601], ["Ga", 0.3333, 1.0, 0.1601], ["Ga", 0.1667, 0.1667, 0.1601], ["Ga", 0.3333, 0.5, 0.1601], ["Ga", 0.5, 0.8333, 0.1601], ["Ga", 0.5, 0.3333, 0.1601], ["Ga", 0.6667, 0.6667, 0.1601], ["Ga", 0.8333, 1.0, 0.1601], ["Ga", 0.6667, 0.1667, 0.1601], ["Ga", 0.8333, 0.5, 0.1601], ["Ga", 0.0, 0.8333, 0.1601], ["Ga", 1.0, 0.3333, 0.1601], ["N", 0.0, 0.5, 0.1732], ["N", 0.1667, 0.8333, 0.1732], ["N", 0.0, 0.0, 0.1732], ["N", 0.1667, 0.3333, 0.1732], ["N", 0.3333, 0.6667, 0.1732], ["N", 0.3333, 0.1667, 0.1732], ["N", 0.5, 0.5, 0.1732], ["N", 0.6667, 0.8333, 0.1732], ["N", 0.5, 0.0, 0.1732], ["N", 0.6667, 0.3333, 0.1732], ["N", 0.8333, 0.6667, 0.1732], ["N", 0.8333, 0.1667, 0.1732], ["Ga", 0.0, 0.5, 0.2134], ["Ga", 0.1667, 0.8333, 0.2134], ["Ga", 0.0, 0.0, 0.2134], ["Ga", 0.1667, 0.3333, 0.2134], ["Ga", 0.3333, 0.6667, 0.2134], ["Ga", 0.3333, 0.1667, 0.2134], ["Ga", 0.5, 0.5, 0.2134], ["Ga", 0.6667, 0.8333, 0.2134], ["Ga", 0.5, 0.0, 0.2134], ["Ga", 0.6667, 0.3333, 0.2134], ["Ga", 0.8333, 0.6667, 0.2134], ["Ga", 0.8333, 0.1667, 0.2134], ["N", 0.1667, 0.6667, 0.2266], ["N", 0.3333, 1.0, 0.2266], ["N", 0.1667, 0.1667, 0.2266], ["N", 0.3333, 0.5, 0.2266], ["N", 0.5, 0.8333, 0.2266], ["N", 0.5, 0.3333, 0.2266], ["N", 0.6667, 0.6667, 0.2266], ["N", 0.8333, 1.0, 0.2266], ["N", 0.6667, 0.1667, 0.2266], ["N", 0.8333, 0.5, 0.2266], ["N", 0.0, 0.8333, 0.2266], ["N", 1.0, 0.3333, 0.2266], ["H", 0.3333, 1.0, 0.2475], ["H", 0.1667, 0.1667, 0.2475], ["H", 0.3333, 0.5, 0.2475], ["H", 0.5, 0.8333, 0.2475], ["H", 0.6667, 0.6667, 0.2475], ["H", 0.6667, 0.1667, 0.2475], ["H", 0.8333, 0.5, 0.2475], ["H", 0.0, 0.8333, 0.2475], ["H", 1.0, 0.3333, 0.2475], ["O", 0.016, 0.9184, 0.9283], ["O", 0.9614, 0.8643, 0.8651], ["O", 0.6359, 0.4083, 0.8156], ["Ti", 0.8151, 0.5289, 0.8209], ["Ti", 0.0769, 0.3837, 0.853], ["Ge", 0.8824, 0.6988, 0.8822], ["Ge", 0.3714, 0.8188, 0.8888], ["O", 0.5738, 0.2694, 0.9668], ["O", 0.4916, 0.5062, 0.7761], ["O", 0.7567, 0.7979, 0.7592], ["Ti", 0.5668, 0.3513, 0.7792], ["Ge", 0.8881, 0.31, 0.7195], ["O", 0.6953, 0.7292, 0.8473], ["Ge", 0.1598, 0.0408, 0.6951], ["O", 0.5984, 0.7706, 0.6108], ["O", 0.5127, 0.0802, 0.6126], ["O", 0.9442, 0.4979, 0.8007], ["Ti", 0.7096, 0.2182, 0.6366], ["Ge", 0.314, 0.6187, 0.7386], ["O", 0.1888, 0.9141, 0.7103], ["O", 0.9812, 0.9709, 0.6983], ["O", 0.4454, 0.4628, 0.8668], ["O", 0.1962, 0.6869, 0.6726], ["O", 0.3011, 0.8913, 0.8669], ["O", 0.2366, 0.5317, 0.7712], ["Ti", 0.5124, 0.6408, 0.8549], ["O", 0.4615, 0.9268, 0.9169], ["O", 0.4323, 0.6187, 0.8217], ["O", 0.1488, 0.4467, 0.8179], ["O", 0.2252, 0.1961, 0.7139], ["O", 0.9279, 0.1983, 0.7029], ["O", 0.7081, 0.2397, 0.9245], ["Ge", 0.3285, 0.7775, 0.6478], ["O", 0.6285, 0.0987, 0.6672], ["Ge", 0.3984, 0.2712, 0.7243], ["Ge", 0.9803, 0.7989, 0.6265], ["O", 0.1612, 0.0516, 0.9738], ["O", 0.3276, 0.3231, 0.8164], ["O", 0.2469, 0.6999, 0.9137], ["O", 0.2385, 0.7227, 0.7355], ["O", 0.3565, 0.1724, 0.863], ["O", 0.2858, 0.1334, 0.613], ["Ge", 0.3884, 0.0476, 0.8476], ["Ti", 0.83, 0.787, 0.9395], ["O", 0.0391, 0.4628, 0.6113], ["Ge", 0.1253, 0.1286, 0.6327], ["O", 0.8495, 0.6765, 0.9624], ["O", 0.4673, 0.7628, 0.6624], ["O", 0.4665, 0.7528, 0.8741], ["Ge", 0.609, 0.7674, 0.6457], ["Ti", 0.5323, 0.151, 0.9402], ["Ge", 0.873, 0.3202, 0.9416], ["O", 0.6305, 0.2297, 0.7777], ["O", 0.3519, 0.9681, 0.7621], ["O", 0.9597, 0.7836, 0.6615], ["O", 0.1311, 0.8121, 0.6136], ["O", 0.931, 0.4659, 0.9627], ["O", 0.9937, 0.4793, 0.7072], ["O", 0.4429, 0.1664, 0.7039], ["O", 0.728, 0.8396, 0.9599], ["Ti", 0.7863, 0.6602, 0.677], ["Ti", 0.8773, 0.0366, 0.6832], ["O", 0.817, 0.1737, 0.6139], ["O", 0.3581, 0.6943, 0.9633], ["Ge", 0.1792, 0.9832, 0.9429], ["O", 0.5076, 0.4578, 0.613], ["O", 0.7514, 0.4946, 0.6669], ["O", 0.9977, 0.6711, 0.9029], ["Ti", 0.7488, 0.138, 0.8435], ["O", 0.704, 0.3648, 0.614], ["Ge", 0.7613, 0.1898, 0.7748], ["Ti", 0.0105, 0.3303, 0.6355], ["Ti", 0.6597, 0.8781, 0.7413], ["Ge", 0.076, 0.5693, 0.9019], ["O", 0.2127, 0.0862, 0.6599], ["O", 0.7241, 0.9331, 0.7093], ["O", 0.4915, 0.9958, 0.9641], ["O", 0.7606, 0.6958, 0.9053], ["O", 0.3413, 0.9412, 0.6554], ["O", 0.2059, 0.8431, 0.958], ["Ti", 0.615, 0.4384, 0.6374], ["Ti", 0.6254, 0.5855, 0.7401], ["O", 0.8902, 0.3024, 0.8567], ["O", 0.213, 0.7374, 0.801], ["O", 0.8645, 0.3261, 0.6554], ["O", 0.3254, 0.7401, 0.6134], ["O", 0.7086, 0.2507, 0.7187], ["O", 0.3096, 0.0182, 0.8155], ["Ge", 0.2332, 0.8981, 0.7888], ["O", 0.6874, 0.0196, 0.7628], ["O", 0.3436, 0.0926, 0.9288], ["O", 0.999, 0.3996, 0.9143], ["O", 0.5655, 0.0968, 0.8481], ["O", 0.9105, 0.3054, 0.7559], ["O", 0.0023, 0.9698, 0.6142], ["O", 0.4915, 0.45, 0.7183], ["O", 0.1484, 0.4251, 0.6605], ["Ge", 0.5738, 0.1214, 0.699], ["O", 0.4043, 0.2453, 0.7595], ["O", 0.9043, 0.9513, 0.8127], ["O", 0.8376, 0.6832, 0.804], ["O", 0.8723, 0.1858, 0.9605], ["O", 0.2555, 0.5056, 0.7113], ["O", 0.7538, 0.6672, 0.7134], ["O", 0.0043, 0.1474, 0.6541], ["Ge", 0.8445, 0.8959, 0.8462], ["O", 0.1384, 0.551, 0.8697], ["Ti", 0.3535, 0.4774, 0.7975], ["Ge", 0.1443, 0.5242, 0.6872], ["Ge", 0.3884, 0.0898, 0.6357], ["O", 0.4843, 0.954, 0.7154], ["O", 0.6938, 0.4845, 0.7567], ["Ge", 0.3598, 0.832, 0.9468], ["O", 0.624, 0.6204, 0.6568], ["O", 0.7905, 0.011, 0.8578], ["O", 0.8248, 0.6687, 0.6123], ["O", 0.135, 0.271, 0.6128], ["O", 0.8021, 0.1667, 0.8087], ["O", 0.7682, 0.8999, 0.6576], ["O", 0.4951, 0.6963, 0.7411], ["O", 0.158, 0.2803, 0.8621], ["Ge", 0.3171, 0.9025, 0.7284], ["Ge", 0.3223, 0.3027, 0.8523], ["O", 0.8411, 0.5696, 0.8572], ["Ti", 0.8977, 0.838, 0.7851], ["Ge", 0.1203, 0.5574, 0.7956], ["O", 0.5109, 0.2541, 0.6504], ["O", 0.3334, 0.3472, 0.9773], ["O", 0.0773, 0.884, 0.7773]]}, "definitions": "The barrier for holes is the channel's valence edge less the insulator's, and that for electrons is the insulator's conduction edge less the channel's. By our own rule, the glass's valence edge passes over one filled level for every 20 anions, which in oxides usually puts it 0.2 to 0.7 eV under the highest, and with nitrogen can put it further. Its conduction edge passes over up to as many empty levels that are spread over fewer than ten atoms.", "run_times": ["r²SCAN and HSE06 on the channel's crystal (4 atoms): 11 s on 16 vCPUs (Intel Xeon).", "melt, quench and vibrations of the glass with PET-MAD, 6 runs (111 atoms): 1,982 to 6,441 s each on 4 vCPUs (AMD EPYC).", "r²SCAN relaxation of the glass in the DFT code, 6 runs (111 atoms): 263 to 466 s each on 16 vCPUs (Intel Xeon).", "levels of the glass in the DFT code, once with HSE06 and twice with dielectric-dependent PBE0, 6 runs (111 atoms): 652 to 843 s each on 16 vCPUs (Intel Xeon).", "melt and quench of the insulator on the channel with PET-MAD, 10 runs (297 atoms): 1,392 to 2,674 s each on 16 vCPUs (AMD EPYC).", "r²SCAN relaxation of the stack in the DFT code, 10 runs (387 atoms): 371 to 1,513 s each on 16 vCPUs (AMD EPYC, Intel Xeon)."]}